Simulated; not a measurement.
{"formula": "Ge2SeS", "space_group": "P2_1/m", "property": "point defect", "of": {"defect": "N on S's site"}, "method": {"name": "r²SCAN+rVV10 supercell at one k-point, searched from several starting structures in PBEsol, corrected for its size, and set against HSE06's band edges", "program": "VASP 6.6.1, with our DFT code for the band edges and the permittivity, and pydefect 0.10.1 for the correction", "known_error": "Twenty-four acceptors' levels were 0.26 eV from measured ones on average, and mostly too deep, and localised holes were up to 0.8 eV too deep; formation energies were 0.5 eV off for Schottky and Frenkel pairs, nearly all in halides, and a like calculation of neutral oxygen vacancies was 0.8 eV off."}, "notes": ["Charges from +1 to −1 were calculated, in a supercell of 48 atoms whose images lie 9.7 Å apart. There, at one mean-value k-point, away from Γ, VASP relaxed seven defect structures with PBEsol, and then, with r²SCAN+rVV10, the best at each charge that the defect held. A relaxation stops, often at its first step in the second functional, once it is predicted to gain under 4 meV more in the first or 8 meV in the second, and that gain is counted. One that runs out of steps may have up to 50 meV left. The size correction (after Kumagai and Oba) uses a static permittivity of 17 to 22 by axis.", "N₂ is taken as no richer than at 1000 K and 1 bar, and all else is at 0 K.", "The remaining notes are on the crystal's structure and ground state.", "The gap in r²SCAN+rVV10 is typically 20 to 30% too narrow, by our tests."], "caution": "Some of these results are doubtful; see the notes after them.", "values": {"host_band_gap_eV": 1.54, "stable_charges": [0, -1], "further_charges_may_be_stable": true, "transition_levels": [{"charges": "0/-1", "above_valence_band_eV": 0.24, "below_conduction_band_eV": 1.3}], "formation_energy_with_fermi_level_at_valence_band_top_eV": {"+1": 2.33, "0": 2.32, "-1": 2.57}, "formation_energy_with_fermi_level_in_mid_gap_eV": 1.8, "growth_for_these_energies": {"favours_the_defect": "most", "chemical_potentials_from_elements_at_0_K_eV": {"N": -1.03, "S": -0.6}, "in_equilibrium_with": ["the phases into which the crystal would decompose, in its place", "elemental Ge", "N₂ gas at 1000 K and 1 bar", "solid GeSe from Alexandria"]}, "unpaired_electrons": {"0": 1, "-1": 0}}, "structure": {"cell": {"a": 4.499, "b": 3.708, "c": 10.725, "beta": 90.54}, "sites": [["Ge", "2e", 0.1103, 0.25, 0.3669], ["Ge", "2e", 0.3631, 0.25, 0.8847], ["Se", "2e", 0.5082, 0.25, 0.6536], ["S", "2e", 0.9856, 0.25, 0.1462]], "relaxed_in": "r²SCAN+rVV10", "starting_structure": "an ordered model of a disordered alloy, made by putting other elements into a structure from the Materials Project or the Crystallography Open Database and relaxing it with the learned potential PET-OMat"}, "ground_state": {"method": "r²SCAN+rVV10", "program": "our DFT code", "energy_above_hull_meV_per_atom": 30, "magnetic_order": "none"}, "repeats": [{"of": "the study of a defect", "report": ["With r²SCAN+rVV10, our DFT code recomputed the charge states that are stable or nearly so, on VASP's structures, with its own PAW files and elemental energies. The conditions of growth, the permittivity and HSE06's shift of the band edges weren't recomputed. Our DFT code's orbitals weren't examined, so VASP's runs decide which states count, and which of them move with a band edge. VASP's values are in brackets. Counting from the valence-band top, it has (+1/0) unsettled at 0.02 eV; (0/−1) at 0.25 eV, where VASP has (0/−1) at 0.24 eV. The defect's formation energy in mid-gap is 1.85 eV (1.80 eV), and its emission peaks at 0.94 eV (0.94 eV). The band is 0.34 eV wide (0.35 eV) at 300 K, but that keeps the phonons' energy from VASP's forces. The light is that of the transition that was picked from VASP's levels, and its relaxation is 0.35 eV (0.36 eV).", "The light's figures are only for information in both codes.", "The repeat doesn't remove any doubt that the notes give."], "run_times": {"this_calculation": ["Our DFT code, r²SCAN+rVV10 single point, 5 runs (48 atoms, 1 k-point): from 20 s to 46 s (spin-polarised) on 4 vCPUs (AMD EPYC), summing to 2.4 min.", "pydefect, finite-size charge corrections, 3 runs: 3 s each on 4 vCPUs (AMD EPYC), summing to 9 s.", "Our DFT code, r²SCAN+rVV10 single point with band energies, 3 runs (8 atoms, 120 k-points): from 8 s (bands at 16 k-points) to 14 s (bands at 26 k-points) on 4 vCPUs (AMD EPYC), summing to 31 s.", "Together these used 12 vCPU-minutes."]}}], "notes_on_the_results": {"notes": ["Aligned by the mean electrostatic potential, HSE06's valence-band top lies 0.16 eV below r²SCAN+rVV10's, and its conduction-band bottom 0.19 eV above r²SCAN+rVV10's, whose gap is 1.20 eV with the supercell's settings. Unless it is said below, a deep level stays put while those edges move, so its depth changes by that edge's shift.", "At the level (0/−1) the hole is localised on a single Ge (one with 1 N and 2 Se neighbours). Its energy is taken from the orbital that it empties, in the distorted cell with that orbital filled, since r²SCAN would spread it out, and moves with the valence-band top from r²SCAN to HSE06. In our tests holes that spread this far over their neighbours came out 0.2 to 0.3 eV too deep in a cell of the usual size. It isn't known whether the defect can turn positive, since no starting structure put a second hole into the first one's distortion.", "At a charge of −1, it has 3 Ge at 1.94 Å, where S had 3 Ge at 2.44 Å, and lies 0.4 Å off the site. At a charge of 0 the defect has the localised hole. 28% of its orbital is on one Ge, with 11% on one N and 25% in all on three Se nearby. The Ge's bond to N, of 1.93 Å, shortens by 0.06 Å, and its 2 bonds to Se, of 2.59 to 2.62 Å, shorten by between 0.11 and 0.14 Å. The Ge moves 0.25 Å relative to those neighbours.", "At a charge of +1 it or the atoms near it can rearrange, but the best such structure that was found misses being stable by 0.00 eV where it comes nearest: it has 3 Ge at 1.80 to 2.01 Å, where S had 3 Ge at 2.44 Å, and lies 0.5 Å off the site, and one Ge atom has moved 0.9 Å towards the defect's site.", "These energies put the crystal 30 meV per atom above its competing phases of other formulas, so it is taken as level with them, which narrows the chemical potentials' range or fixes them.", "The following capture's numbers are only for information, and aren't settled, since the carrier is loosely trapped, and in GaN such a one's emission came out 0.8 eV too low. At a charge of 0 the defect can capture an electron from the conduction-band bottom, which frees 1.30 eV. The atoms then move, by 3.4 amu^½ Å in mass-weighted distance, and give 0.36 eV to phonons, so the emission peaks at 0.94 eV. Of that relaxation, 0.07 eV is the correction for the cell's size, mostly for the ions' polarisation beyond it. The motion and its forces are only those within the cell. By the forces that set off that motion, the phonons' mean energy is 37 meV, and so the Huang–Rhys factor is 9.9. That makes the band 0.27 eV wide at half its height in the cold, and 0.35 eV at 300 K. The two states' parabolas cross 0.61 eV up, which is the classical barrier to capture without light. Any error in HSE06's gap passes into these energies.", "At a charge of +1 at least one starting structure didn't settle, or rearranged the whole cell, and is left out.", "At a charge of 0 the hole is no deeper than so loose a carrier can come out too deep, so it may not be localised at all. Only the nearest neighbours are listed, so longer bonds may be left out."]}, "run_times": {"this_property": ["Our DFT code, r²SCAN single point, 2 runs (8 atoms): 7 s (60 k-points) and 12 s (200 k-points) on 4 vCPUs (AMD EPYC).", "Our DFT code, r²SCAN single point with band energies, 3 runs (8 atoms): from 6 s (60 k-points, bands at 24 k-points) to 16 s (60 k-points, bands at 110 k-points) on 4 vCPUs (AMD EPYC), summing to 33 s.", "Our DFT code, HSE06 single point with band energies (8 atoms, 96 k-points, bands at 4 k-points): 1.8 min on 16 vCPUs (AMD EPYC).", "Our DFT code, r²SCAN DFPT Γ-point phonons, permittivity and Born charges with their ground state (8 atoms, 120 k-points, 360-point k-mesh for the density and further k-points of its own for the field's response): 2.0 min on 16 vCPUs (AMD EPYC).", "pydefect, finite-size charge corrections, 11 runs: 2 to 4 s each on 4 vCPUs, summing to 29 s.", "Its runs, timed or not, include those on the perfect crystal, and any on an element, but not those behind its hull of competing phases."]}}